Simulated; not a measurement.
{"formula": "URhGa5", "space_group": "P4/mmm", "property": "plasma frequency and Fermi velocity", "method": {"name": "r²SCAN", "program": "The DFT code and BoltzTraP2 26.3.1", "known_error": "In our tests on 28 metals, its plasma frequencies missed the measured ones by 13% in the median and were mostly too high, most of all in the magnets Fe and FeSn, at 1.7 and 2.6 times the measured."}, "notes": ["BoltzTraP2 interpolated the bands from 210 irreducible k-points. The sums over the Fermi surface are at 300 K, without spin–orbit coupling. The plasma frequency is Drude's, unscreened. All electrons are taken to have one mean free path λ, which isn't calculated. Correlations that make electrons heavier are left out.", "In reality an actinide's 5f bands are much changed by spin–orbit coupling and by correlation, which are left out, so these figures are only a rough guide wherever those bands reach the Fermi level.", "These are the figures of the magnetic order that is given, and can change much with that order.", "The remaining notes are on the crystal's structure and ground state.", "A partly filled 5f shell has several states in r²SCAN, and a calculation can end in one that is up to 0.1 eV per atom above the lowest, with another gap and another ranking of the magnetic orders. In our tests, r²SCAN's volumes for metals with moments on uranium ran from 4% too small to 7% too large.", "DFT can miss strong correlation in the 5f bands of uranium, so the real states at the Fermi level may be quite different.", "r²SCAN can give a metal moments that are too large, or that the real one lacks, and can choose the wrong order."], "caution": "The crystal's structure or ground state is in some doubt; see the notes after the results.", "structure": {"cell": {"a": 4.29, "c": 6.878}, "sites": [["U", "1a", 0, 0, 0], ["Rh", "1b", 0, 0, 0.5], ["Ga", "1c", 0.5, 0.5, 0], ["Ga", "4i", 0, 0.5, 0.3041]], "relaxed_in": "r²SCAN", "starting_structure": "a calculated one from the Materials Project"}, "values": {"plasma_frequency_eV": 3.27, "rms_fermi_velocity_1e5_m_per_s": 4.43, "resistivity_times_mean_free_path_1e-16_ohm_m2": 21.6, "lowest_plasma_frequency_eV": 2.78, "highest_plasma_frequency_eV": 3.49, "resistivity_times_mean_free_path_along_best_axis_1e-16_ohm_m2": 19.7, "resistivity_times_mean_free_path_along_worst_axis_1e-16_ohm_m2": 26.9}, "ground_state": {"method": "r²SCAN", "program": "dft", "energy_above_hull_meV_per_atom": 0, "magnetic_order": "antiferromagnetic"}, "notes_on_the_results": {"notes": ["The plasma frequency is 3.49 eV in the ab plane and 2.78 along c, with a root mean square of 3.27. On their own k-mesh, these sums have 0.38 states per eV and atom at the Fermi level.", "The resistivity times λ is 19.7 × 10⁻¹⁶ Ω m² in the ab plane and 26.9 along c, with a harmonic mean of 21.6.", "The remaining notes are on the crystal's structure and ground state.", "The ground state's moments on uranium are the spins alone, without the orbital moments that spin–orbit coupling brings. The real moments on uranium, and their order, may be quite different, and in many such metals they vanish.", "Spin–orbit coupling takes the ground state's density of states at the Fermi level from 0.38 to 0.23 per eV per atom."]}, "run_times": {"this_property": ["r²SCAN single point with band energies, 5 runs (14 atoms, 392 k-points, spin-polarised): from 83 s (bands at 38 k-points) to 1.7 min (bands at 320 k-points) on 16 vCPUs (AMD EPYC), summing to 7.7 min.", "BoltzTraP2, band interpolation and Boltzmann transport, 3 runs (14 atoms, 12 bands): from 4 s (38 irreducible k-points) to 6 s (210 irreducible k-points) on 4 vCPUs (AMD EPYC), summing to 15 s.", "Together these used 2.1 vCPU-hours."]}}